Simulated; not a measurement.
{"formula": "NdNi2Al3", "space_group": "P6/mmm", "property": "pair of antisites", "of": {"defect": "Al and Ni on each other's sites", "charge": 0}, "method": {"name": "r²SCAN supercell, relaxed in a fixed cell", "program": "our DFT code", "known_error": "It wasn't checked against measurement; in our tests larger cells changed it by up to 0.52 eV, and may change it by more where the two atoms aren't neighbours or leave their sites."}, "notes": ["Two nearby atoms of unlike elements, from among Al, Nd and Ni, were exchanged in a supercell of 48 atoms that repeats every 9.6 Å, and all atoms were relaxed in the fixed cell.", "The remaining notes are on the crystal's structure and ground state.", "Nd is calculated as trivalent, with its 4f electrons held in the core, so their moment and levels are left out. Its PAW file is pslibrary's, regenerated with an added f projector that was set by agreement with VASP."], "structure": {"cell": {"a": 5.316, "c": 4.002}, "sites": [["Nd", "1a", 0, 0, 0], ["Ni", "2c", "1/3", "2/3", 0], ["Al", "3g", 0.5, 0, 0.5]], "relaxed_in": "r²SCAN", "starting_structure": "a calculated one from the Materials Project"}, "values": {"energy_to_exchange_two_nearby_atoms_eV": 0.86}, "ground_state": {"method": "r²SCAN", "program": "our DFT code", "energy_above_hull_meV_per_atom": 28, "magnetic_order_without_4f_moments": "none"}, "notes_on_the_results": {"notes": ["The cheapest pair that stays exchanged is Al–Ni (2.52 Å), whose exchange takes 0.86 eV.", "The mean distance to the atoms that were nearest to each site goes from 2.59 to 2.53 Å with Ni on Al's site (3 Ni and 5 Al, which end at 2.40 to 2.57 Å) and from 2.52 to 2.61 Å with Al on Ni's site (1 Ni and 5 Al, which end at 2.40 to 2.71 Å).", "A learned potential (PET-OMat) gave DFT its first guesses, and found no other low minimum by pushing the atoms around this pair, leaving aside any in which it goes back. Also relaxed: Nd–Ni (5.04 Å), 4.28 eV higher. Nd–Ni (3.07 Å) doesn't count, since on relaxing one of the two atoms goes back to its own site. A further pair was relaxed only with that potential, which puts Al–Nd (3.33 Å) higher, though it can misrank them.", "The remaining notes are on the crystal's structure and ground state.", "The crystal lies 28 meV per atom above another structure of this formula, one built by analogy with a form of LaNi₂Al₃, in space group Cmcm."]}, "run_times": {"this_property": ["The learned potential PET-OMat, relaxations of a supercell with an antisite pair, 2 runs (48 atoms): 39 s (3 defect positions) and 46 s (1 defect position) on 16 vCPUs.", "Our DFT code, r²SCAN relaxation in a fixed cell, 6 runs (48 atoms, 3×3×3 k-mesh): from 44 s (4 steps) to 5.1 min (15 steps) on 16 vCPUs (Intel Xeon), summing to 15 min.", "Our DFT code, r²SCAN single point, 10 runs (48 atoms): from 45 s (3×3×3 k-mesh, spin-polarised) to 5.2 min (192 k-points) on 16 vCPUs (Intel Xeon), summing to 26 min.", "Our DFT code, r²SCAN single point, 2 runs (6 atoms): 6 s (216 k-points) and 17 s (1,536 k-points) on 4 vCPUs (Intel Xeon).", "Together these used 11 vCPU-hours.", "Its runs, timed or not, include those on the perfect crystal."]}}